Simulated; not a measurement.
{"property": "core-level binding energies and their shifts (XPS)", "surface": "bare Ta(110)", "species": "SiH2I2 (diiodosilane), after a reaction on the surface. It is split into SiH (bonded to the surface's Ta), H (bonded to the surface's Ta) and 2 × I (bonded to the surface's Ta). Within the adsorbate 1 Si–H and 2 I–Si bonds opened.", "structure_from": "r²SCAN+rVV10 in our DFT code relaxed it, after a search with a learned potential. That search was for the whole adsorbate and met this product on the way, so other products may lie lower, and the barrier to it wasn't calculated. In that functional it lies at -7.63 eV from the clean slab and the free adsorbate.", "series": ["Core levels of the products of the adsorption of the disubstituted silanes, SiH2X2, on bare Ta(110), changing the group X", "Core levels of the products of the adsorption of SiH2I2 on the close-packed faces of bare metals, changing the metal"], "slab": "The slab was cut from the bulk crystal, with 4 atomic layers. The lowest 2 are held at the bulk's places. Here its cell has 64 Ta, Si, 2 H and 2 I in all, on 1.23 nm², which makes 0.81 of the added species per nm².", "definition": "A binding energy is the energy that takes one electron out of that atom's core shell, with the other electrons relaxed and the nuclei held, as in the main line of an X-ray photoelectron spectrum (XPS). It counts from the Fermi level. For a shift from a gas, the clean face's work function is added. A shift is this line less the other, so that a positive one is a higher binding energy. Its initial-state part is the change in the depth of the shell's Kohn–Sham level without a hole, and its final-state part is the rest, which is negative where the hole is better screened. Satellites, multiplets and vibrations are left out.", "method": "Plane-wave PAW DFT in VASP 6.6.1, in r²SCAN, RPBE and PBEsol, all on that one structure, with a cutoff of 450 eV, real-space projectors, Gaussian smearing of 0.15 eV, a shifted 3×3 mesh, and the Coulomb kernel cut off across the vacuum. The PAW files are Ta_pv, Si_GW, H and I. Each energy is the difference of two self-consistent total energies, with and without the hole (ΔSCF). The hole is spherical and has no spin, and the rest of the core is frozen. The runs have no spin. The electron goes to the Fermi level. Our own classical correction, for a charge and its mirror image with the calculated dipole, takes out the repulsion of the hole's periodic images. Charges are Bader's, from critic2, and count the hole's own. They're only a rough guide to a shift, since a hole makes its atom's basin swell, and the border between two atoms of one element moves easily. So a species' gain of Bader electrons overstates what the hole draws from the slab, most of all where its atom is bonded to the surface. A bond here is a distance within about 0.4 Å of the sum of two covalent radii. For H that is 0.3 Å, so a line's fragment may be named without an H that bridges to the surface.", "scale": "The calculation gives only differences, so each functional is made to match one measured line of each element, which no shift depends on: Si 2p3/2 at 107.1 eV in SiH4 gas (our estimate from the 107.3 eV that Ozaki et al., 2016 give for Si 2p, which we take for the doublet's centre); I 3d5/2 at 627.56 eV in HI gas (as given by Beach, 1985); Ta 4f7/2 at 21.6 eV from the Fermi level in tantalum (as given by the X-Ray Data Booklet).", "known_errors": "Our lab check was on faces of metals, clean and with atoms or small molecules. r²SCAN missed 19 measured shifts of the substrate's own top atoms by 0.07 eV on average, or 20% of their mean size (RPBE by 0.06 eV and PBEsol by 0.06 eV), and by 0.1 at most, and had the right sign in 15 of the 15 of 0.2 eV or more. It missed 34 binding energies by 0.20 eV on average, or 0.05% (RPBE by 0.26 eV and PBEsol by 0.27 eV), and by 0.7 at most. In a change of those from one species or surface to another it missed by 0.29 eV, or 23% of the changes' mean size. That met our own marks. It had no case like this one, with such a species on this sort of substrate, so these values' errors may be larger. On the molecules by which we chose the PAW files, r²SCAN's shifts differed on average from those of all-electron PySCF, whose whole core relaxes, by 0.18 eV for Si (7%; 6 molecules; 0.11 eV in the final-state part alone), 0.05 eV for I (1%; 3 molecules; 0.32 eV in the final-state part alone) and 0.19 eV for Ta (6%; 3 molecules; 0.07 eV in the final-state part alone). In tests on Al, Cu or Ru, a line moved by 0.02 eV on average and 0.07 at most with the holes twice as far apart, at the same coverage (6 holes, in PBEsol); by 0.01 eV on average and 0.02 at most with a finer k-mesh (6 holes, in PBEsol); by 0.04 eV on average and 0.14 at most with a cutoff of 600 eV and exact projectors (6 holes, in r²SCAN). At the top of a tall species the holes' distance moved one by 0.11 eV. No thicker slab of a metal was tested. No shift of a surface species from a free molecule was checked against measurements, and such a one also has the error of the face's vacuum level. The lines are for this coverage, and include the field of the species in the other cells. In three PBEsol tests outside metals, a quarter of the coverage moved a line by 0.14 to 0.37 eV, or 14 to 27% of the species' change to the vacuum level. A line also depends on its structure: bonds 0.02 Å shorter moved one molecule's Hf 4f by 0.22 eV.", "not_calculated": "The lines of 2 further sorts of atom in or beside the species.", "substrate": {"about": "Its own lines are of a hole in a supercell of 64 atoms of the bulk crystal, at the slab's calculated lattice. The scales' crystals have lattices of their own, so even a pure metal's line can differ a little from the one that sets its scale.", "binding_energy_eV": {"Ta 4f7/2": {"r²SCAN": 21.57, "RPBE": 21.57, "PBEsol": 21.57}}, "clean_face's_work_function_eV": {"r²SCAN": 4.89, "RPBE": 4.66, "PBEsol": 4.88}, "work_function_with_the_species_in_r²SCAN_eV": 4.37}, "lines": [{"line": "Si 2p3/2", "atom": "Si1", "which_is": "Si in SiH, bonded to H, and to 4 Ta of the surface", "atoms_like_it_with_itself": 1, "bond_lengths_ang": {"H": [1.5], "surface Ta": [2.5, 2.56, 2.71, 2.9]}, "height_over_the_clean_face's_outermost_heavy_atom_ang": 1.8, "binding_energy_eV": {"r²SCAN": 98.23, "RPBE": 98.37, "PBEsol": 98.5}, "shifts": [{"from": "free SiH2I2's Si bonded to 2 H and 2 I", "eV": {"r²SCAN": -4.91, "RPBE": -4.81, "PBEsol": -4.59}, "initial-state_part_in_r²SCAN_eV": -1.79, "final-state_part_in_r²SCAN_eV": -3.12}], "in_r²SCAN": {"bader_charge_without_and_with_the_hole_e": [-0.05, -0.62], "species'_gain_of_bader_electrons_with_the_hole": 1.24, "correction_for_the_hole's_images_already_included_eV": 0.0}}, {"line": "I 3d5/2", "atom": "I2", "which_is": "I, bonded to 4 Ta of the surface", "atoms_like_it_with_itself": 2, "bond_lengths_ang": {"surface Ta": [2.85, 2.85, 3.02, 3.44]}, "height_over_the_clean_face's_outermost_heavy_atom_ang": 2.3, "binding_energy_eV": {"r²SCAN": 620.43, "RPBE": 620.46, "PBEsol": 620.44}, "shifts": [{"from": "free SiH2I2's I bonded to Si", "eV": {"r²SCAN": -1.32, "RPBE": -1.47, "PBEsol": -1.33}, "initial-state_part_in_r²SCAN_eV": 1.49, "final-state_part_in_r²SCAN_eV": -2.81}], "in_r²SCAN": {"bader_charge_without_and_with_the_hole_e": [-0.56, -0.15], "species'_gain_of_bader_electrons_with_the_hole": 0.63, "correction_for_the_hole's_images_already_included_eV": 0.0}}, {"line": "Ta 4f7/2", "atom": "Ta3", "which_is": "surface Ta bonded to H and 10 Ta, and to Si and I of the species", "atoms_like_it_with_itself": 1, "bond_lengths_ang": {"H": [2.03], "Ta": "2.81 to 3.39", "species Si": [2.9], "species I": [3.02]}, "height_over_the_clean_face's_outermost_heavy_atom_ang": 0.2, "binding_energy_eV": {"r²SCAN": 22.37, "RPBE": 22.32, "PBEsol": 22.31}, "shifts": [{"from": "the substrate's own line", "eV": {"r²SCAN": 0.8, "RPBE": 0.75, "PBEsol": 0.75}, "initial-state_part_in_r²SCAN_eV": 0.88, "final-state_part_in_r²SCAN_eV": -0.08}], "in_r²SCAN": {"bader_charge_without_and_with_the_hole_e": [0.45, -0.28], "correction_for_the_hole's_images_already_included_eV": 0.0}}, {"line": "Ta 4f7/2", "atom": "Ta4", "which_is": "surface Ta bonded to H and 10 Ta", "atoms_like_it_with_itself": 1, "bond_lengths_ang": {"H": [2.0], "Ta": "2.76 to 3.28"}, "height_over_the_clean_face's_outermost_heavy_atom_ang": 0.0, "binding_energy_eV": {"r²SCAN": 21.89, "RPBE": 21.86, "PBEsol": 21.86}, "shifts": [{"from": "the substrate's own line", "eV": {"r²SCAN": 0.32, "RPBE": 0.29, "PBEsol": 0.29}, "initial-state_part_in_r²SCAN_eV": 0.42, "final-state_part_in_r²SCAN_eV": -0.1}], "in_r²SCAN": {"bader_charge_without_and_with_the_hole_e": [0.09, -0.61], "correction_for_the_hole's_images_already_included_eV": 0.0}}, {"line": "Ta 4f7/2", "atom": "Ta5", "which_is": "surface Ta bonded to H and 10 Ta, and to Si of the species", "atoms_like_it_with_itself": 1, "bond_lengths_ang": {"H": [1.99], "Ta": "2.77 to 3.53", "species Si": [2.56]}, "height_over_the_clean_face's_outermost_heavy_atom_ang": 0.0, "binding_energy_eV": {"r²SCAN": 21.79, "RPBE": 21.77, "PBEsol": 21.76}, "shifts": [{"from": "the substrate's own line", "eV": {"r²SCAN": 0.22, "RPBE": 0.2, "PBEsol": 0.2}, "initial-state_part_in_r²SCAN_eV": 0.19, "final-state_part_in_r²SCAN_eV": 0.03}], "in_r²SCAN": {"bader_charge_without_and_with_the_hole_e": [0.22, -0.55], "correction_for_the_hole's_images_already_included_eV": 0.0}}, {"line": "Ta 4f7/2", "atom": "Ta6", "which_is": "surface Ta bonded to 10 Ta, and to Si and I of the species", "atoms_like_it_with_itself": 1, "bond_lengths_ang": {"Ta": "2.87 to 3.34", "species Si": [2.71], "species I": [3.05]}, "height_over_the_clean_face's_outermost_heavy_atom_ang": 0.1, "binding_energy_eV": {"r²SCAN": 22.19, "RPBE": 22.15, "PBEsol": 22.15}, "shifts": [{"from": "the substrate's own line", "eV": {"r²SCAN": 0.63, "RPBE": 0.59, "PBEsol": 0.59}, "initial-state_part_in_r²SCAN_eV": 0.72, "final-state_part_in_r²SCAN_eV": -0.09}], "in_r²SCAN": {"bader_charge_without_and_with_the_hole_e": [0.32, -0.43], "correction_for_the_hole's_images_already_included_eV": 0.0}}], "agreement_of_the_functionals": {"shifts_whose_sign_they_agree_on": 6, "shifts_whose_sign_they_disagree_on": 0, "their_mean_span": "0.10 eV, or 8% of the shifts' mean size"}, "clean_face's_top_atoms'_binding_energies_in_r²SCAN_eV": ["Ta bonded to 10 Ta, 0.0 Å deep: 21.91", "Ta bonded to 14 Ta, 2.2 Å deep: 21.58"], "structure": {"about": "In Å, with z along the outward normal. The atoms with lines are numbered, and the rest of the species and the slab's nearest atoms follow.", "cell_ang": [[11.41, 0.0, 0.0], [-3.803, 10.757, 0.0], [0.0, 0.0, 21.0]], "atoms": ["Si1 0.00 0.00 0.00", "I2 -3.79 2.56 0.45", "Ta3 -2.04 1.26 -1.64", "Ta4 7.40 -1.35 -1.85", "Ta5 -1.17 -1.41 -1.78", "Ta6 1.69 -1.29 -1.67", "H -0.11 -0.01 1.49", "I 3.47 -2.58 0.44", "H -2.59 -0.47 -0.75", "Ta 0.84 1.48 -1.83", "Ta 4.64 -1.24 -1.77", "Ta -2.09 -2.68 -4.06", "Ta 8.37 0.03 -4.05", "Ta 6.46 -2.68 -4.08", "Ta -0.19 -4.05 -1.84", "Ta -0.18 0.01 -4.03", "Ta 2.61 -4.14 -1.78", "Ta -5.05 1.30 -1.78", "Ta -2.98 4.13 -1.78", "Ta 2.67 0.01 -4.04", "Ta 8.35 -4.05 -1.80", "Ta 0.78 -2.67 -4.04", "Ta -1.15 2.69 -4.03", "Ta 5.52 0.02 -4.10", "Ta 5.54 -4.01 -1.80", "Ta 3.63 1.38 -1.85", "Ta 3.62 -2.67 -4.01", "Ta -0.17 4.07 -1.85", "Ta -3.99 2.70 -4.01", "Ta -5.90 4.08 -1.80"]}, "run_times": ["the ground state of a slab in VASP, in PBEsol and then RPBE and then r²SCAN (69 atoms): 1,756 s on 16 vCPUs (AMD EPYC).", "a core hole of a slab in VASP, in PBEsol and then RPBE and then r²SCAN, 6 runs (69 atoms): 1,785 to 3,799 s each on 16 vCPUs (AMD EPYC, Intel Xeon)."]}